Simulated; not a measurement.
{"formula": "TlThSe2Cl", "space_group": "P2_1/m", "property": "orbital make-up of the electronic states", "method": {"name": "r²SCAN+rVV10, with Löwdin's projections of the states", "program": "our DFT code", "known_error": "In our tests on 61 crystals, our DFT code and VASP agreed within 0.05 eV on a centre and 1 point on a share nine times in ten, but another choice of orbitals often changes a share by 10 to 60% of itself, and typically moves a centre by 0.1 eV, or by 0.3 for an early metal's d and 0.7 for a metal's p."}, "notes": ["Our DFT code projects the states on free atoms' orbitals, made orthogonal by Löwdin's method, and our own script averages over energy, so counts and shares are approximate.", "A shell's centre is the mean energy of the middle 80% of its filled states, over all its element's atoms, and its marks are the means around their 10% and 90% points. Its count includes its share of the bonds, so a formally empty shell has one too.", "Energies are from the valence-band top, and states are counted down to −12 eV, or −17 for Tl 6s, Tl 6p, Th 6d, Se 4p and Cl 3p. A shell may have gaps between its marks, so its centre is a mean and needn't be a level. Weight in a distant band can pull a mark far out, and the centre too.", "The shares of the highest filled and the lowest empty state are means over any states that are degenerate with them. Those within 0.3 eV can differ, since a flatter band nearby can outweigh that state.", "In reality the 5f states of Th are much changed by spin–orbit coupling and by correlation, which are left out, so their figures are only a rough guide.", "The rest of the states lies in shells that aren't named, such as most elements' outer s, or in no orbital, as between the atoms. Most metals' empty p shells aren't projected on, so their neighbours' counts and shares take in part of that weight.", "The d shell of Th is wide enough to take in part of the neighbours' states, so its weight in the filled states can be too high.", "The f shell of Th is empty in the free atom, so its count is mixed in from other states, and its weight in the filled states depends much on the projection.", "r²SCAN puts the empty f levels of Th too low, so their share of the lowest empty states can be too high.", "These states are calculated without spin–orbit coupling, which would split Se 4p, Th 5f, Th 6d and Tl 6p.", "The remaining notes are on the crystal's structure and ground state.", "Without spin–orbit coupling, the gap in r²SCAN+rVV10 of a halide of Tl or Pb is typically about 10% too narrow."], "structure": {"cell": {"a": 8.897, "b": 4.271, "c": 9.039, "beta": 105.77}, "sites": [["Tl", "2e", 0.1905, 0.25, 0.2411], ["Th", "2e", 0.6881, 0.25, 0.1711], ["Se", "2e", 0.1107, 0.25, 0.8663], ["Se", "2e", 0.5433, 0.25, 0.8333], ["Cl", "2e", 0.7776, 0.25, 0.4751]], "relaxed_in": "r²SCAN+rVV10", "starting_structure": "a calculated one from the Alexandria database"}, "values": {"filled_shells": {"Tl 6s": {"electrons_per_atom": 1.9, "centre_eV": -3.76, "lower_mark_eV": -5.0, "upper_mark_eV": -0.6}, "Tl 6p": {"electrons_per_atom": 0.8, "centre_eV": null, "lower_mark_eV": null, "upper_mark_eV": -0.8}, "Th 6d": {"electrons_per_atom": 2.2, "centre_eV": null, "lower_mark_eV": null, "upper_mark_eV": -1.0}, "Th 5f": {"electrons_per_atom": 0.6, "centre_eV": -1.26, "lower_mark_eV": -4.1, "upper_mark_eV": -0.4}, "Se 4p": {"electrons_per_atom": 4.5, "centre_eV": -1.5, "lower_mark_eV": -3.2, "upper_mark_eV": -0.5}, "Cl 3p": {"electrons_per_atom": 5.3, "centre_eV": -2.74, "lower_mark_eV": -3.6, "upper_mark_eV": -1.7}}, "shares_within_0.3_eV_of_the_valence_band_top_percent": {"Se 4p": 63, "Tl 6s": 17, "Th 5f": 9, "Th 6d": 4, "Cl 3p": 3, "Tl 6p": 2, "the rest": 2}, "shares_within_0.3_eV_of_the_conduction_band_bottom_percent": {"Th 6d": 55, "Th 5f": 24, "Se 4p": 8, "Tl 6p": 5, "the rest": 8}, "shares_of_the_highest_filled_state_percent": {"Se 4p": 66, "Tl 6s": 17, "Th 5f": 13, "Cl 3p": 2, "Tl 6p": 1, "the rest": 2}, "shares_of_the_lowest_empty_state_percent": {"Th 6d": 68, "Se 4p": 12, "Th 5f": 6, "Tl 6p": 2, "the rest": 12}}, "ground_state": {"method": "r²SCAN+rVV10", "program": "our DFT code", "energy_above_hull_meV_per_atom": 59, "magnetic_order": "none"}, "notes_on_the_results": {"notes": ["Part of Tl 6p lies far down, among the s bands, which pull its lower mark down to −12.1 eV, and can pull its centre too, which comes out at −3.62 eV, so neither is given as a value.", "Part of Th 6d lies far down, among the s bands, which pull its lower mark down to −11.6 eV, and can pull its centre too, which comes out at −3.22 eV, so neither is given as a value."]}, "run_times": {"this_property": ["Our DFT code, r²SCAN+rVV10 single point with density of states (10 atoms, 54 k-points, 637-point k-mesh for the density of states): 21 s on 16 vCPUs (AMD EPYC)."]}}